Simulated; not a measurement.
{"formula": "HgBeS2", "space_group": "Pna2_1", "property": "elastic stiffness", "method": {"name": "r²SCAN, from the stresses under strains of about 1% with the atoms relaxed, at 0 K", "program": "dft", "known_error": "In our tests of r²SCAN on semiconductors and insulators without moments, the bulk modulus was typically 6% from the measured one (167 crystals), and the shear modulus 4%, mostly too high (57)."}, "notes": ["The constants are the independent ones, in Voigt's notation, with x along a and y in the plane of a and b.", "The first three moduli are a polycrystal's, as Hill's means of Reuss's and Voigt's bounds, and they give the sound speeds and the Debye temperature. The hydrostatic bulk modulus is a single crystal's, in the limit of zero pressure. The minimum conductivity is Cahill's estimate of what vibrations alone would carry in the same solid fully disordered, at high temperature, and isn't the crystal's.", "An elastically stable crystal can still have unstable vibrations.", "The values leave out spin–orbit coupling.", "The remaining notes are on the crystal's structure and ground state.", "The gap in r²SCAN is typically 20 to 30% too narrow, by our tests."], "structure": {"cell": {"a": 6.446, "b": 7.65, "c": 6.249}, "sites": [["Hg", "4a", 0.0867, 0.1249, 0], ["Be", "4a", 0.0701, 0.6254, 0.0065], ["S", "4a", 0.0507, 0.5936, 0.6683], ["S", "4a", 0.1122, 0.1553, 0.5956]], "relaxed_in": "r²SCAN", "starting_structure": "a calculated one from the Alexandria database"}, "values": {"bulk_modulus_GPa": 76.0, "shear_modulus_GPa": 34.4, "young_modulus_GPa": 89.6, "poisson_ratio": 0.3, "elastically_stable": true, "elastic_constants_GPa": {"C11": 115, "C12": 55.7, "C13": 41.6, "C22": 127, "C23": 49.1, "C33": 152, "C44": 30.5, "C55": 28.0, "C66": 34.3}, "density_g_per_cm3": 5.9, "hydrostatic_bulk_modulus_GPa": 75.7, "bulk_modulus_bounds_GPa": [75.7, 76.3], "shear_modulus_bounds_GPa": [33.7, 35.1], "universal_anisotropy_index": 0.21, "bulk_over_shear_modulus": 2.21, "young_moduli_along_x_y_z_GPa": [87.4, 93.9, 129], "linear_compressibilities_along_x_y_z_per_TPa": [5.36, 4.05, 3.8], "longitudinal_sound_speed_km_per_s": 4.54, "transverse_sound_speed_km_per_s": 2.41, "mean_sound_speed_km_per_s": 2.7, "debye_temperature_K": 300, "minimum_lattice_thermal_conductivity_W_per_m_K": 0.73}, "ground_state": {"method": "r²SCAN", "program": "dft", "energy_above_hull_meV_per_atom": 44, "magnetic_order": "none"}, "run_times": {"this_property": ["r²SCAN relaxation in a fixed cell for the elastic constants, 7 runs (16 atoms, 72 k-points): from 13 s (3 steps) to 25 s (5 steps) on 16 vCPUs (AMD EPYC), summing to 2.4 min."]}}